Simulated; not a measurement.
{"formula": "TiPd2Pt", "space_group": "Amm2", "property": "electric field gradients and quadrupole couplings", "method": {"name": "r²SCAN", "program": "our DFT code", "known_error": "These runs use's own PAW data, which differ from the ground state's."}, "notes": ["The gradients are for atoms at rest. Vzz is the tensor's principal value of largest size. A coupling is the size of eQVzz/h, for the isotope's tabulated quadrupole moment Q (Stone, IAEA, INDC(NDS)-0833, 2021). A site's number counts its element's sites in the structure's order.", "Spin–orbit coupling is left out, which can move the gradients at and beside Pt. In our tests it moved some heavy elements' by next to nothing, and Bi's in Bi₂Se₃ by over half.", "We haven't compared a gradient at Pt with measurement, so the known error doesn't cover it."], "values": {"sites": {"Ti1": {"Vzz_1e21_V_per_m2": -3.16, "asymmetry": 0.43, "isotope": "49Ti", "quadrupole_coupling_size_MHz": 18.9, "highest_NQR_line_MHz": 3.97}, "Ti2": {"Vzz_1e21_V_per_m2": 0.9, "asymmetry": 0.04, "isotope": "49Ti", "quadrupole_coupling_size_MHz": 5.4, "highest_NQR_line_MHz": 1.16}, "Pd1": {"Vzz_1e21_V_per_m2": 5.22, "asymmetry": 0.72, "isotope": "105Pd", "quadrupole_coupling_size_MHz": 83.3, "highest_NQR_line_MHz": 23.1}, "Pd2": {"Vzz_1e21_V_per_m2": 5.03, "asymmetry": 0.53, "isotope": "105Pd", "quadrupole_coupling_size_MHz": 80.3, "highest_NQR_line_MHz": 22.9}, "Pd3": {"Vzz_1e21_V_per_m2": 5.27, "asymmetry": 0.33, "isotope": "105Pd", "quadrupole_coupling_size_MHz": 84.1, "highest_NQR_line_MHz": 24.7}, "Pt": {"Vzz_1e21_V_per_m2": 13.3, "asymmetry": 0.19, "Vzz_axis": "towards a neighbouring Ti"}}}, "structure": {"cell": {"a": 4.48, "b": 5.544, "c": 9.57}, "sites": [["Ti", "2a", 0, 0, 0], ["Ti", "2b", 0.5, 0, 0.3288], ["Pd", "2a", 0, 0, 0.4972], ["Pd", "2b", 0.5, 0, 0.8302], ["Pd", "4d", 0, 0.2492, 0.2491], ["Pt", "4e", 0.5, 0.2494, 0.0793]], "relaxed_in": "r²SCAN", "starting_structure": "a calculated one from the Alexandria database"}, "ground_state": {"method": "r²SCAN", "program": "our DFT code", "energy_above_hull_meV_per_atom": 15, "magnetic_order": "none"}, "notes_on_the_results": {"notes": ["By Löwdin's projections in our DFT code, Pt's d orbitals hold 8.99 electrons, and dxy + dx²−y² − (dxz + dyz)/2 − dz² is 0.00, with z along the axis of Vzz. These counts move charge from anions to cations, so they compare only between sites with like neighbours, and to about 0.03 electron. A positive imbalance makes Vzz more positive, but uneven p orbitals, which aren't counted, often outweigh it.", "The gradient at Pd1, Pd2, Pd3 and Pt is what is left of large parts that cancel. In our repeats of gradients over 0.3 × 10²¹ V/m² that passed our other checks, our DFT code's and VASP's sizes differed by over a quarter at 3 of 36 sites of Pd.", "At Ti1, Ti2, Pd1, Pd2 and Pd3, a coarser mesh of k-points may change the gradient by up to a quarter, or by 0.04 × 10²¹ V/m² where it is small."]}, "run_times": {"this_property": ["Our DFT code, r²SCAN single point with electric field gradients (8 atoms, 3,240 k-points): 2.5 min on 4 vCPUs (Intel Xeon).", "Our DFT code, r²SCAN single point with electric field gradients on a coarser k-mesh as a check (8 atoms, 1,536 k-points): 2.2 min on 4 vCPUs (Intel Xeon).", "Our DFT code, r²SCAN single point (8 atoms, 756 k-points): 56 s on 4 vCPUs (AMD EPYC).", "Together these used 23 vCPU-minutes."]}}